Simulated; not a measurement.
{"subject": "A step of wet etching: the Si–Cl bond of SiCl₂(OH)–Cl, attacked in water by F⁻, with 3 further water molecules", "context": "The molecule can be a dissolved product of etching. The etchant is met in ammonium fluoride and buffered HF. Clusters and etchants are crossed systematically, so this needn't be a workable etch, and one step's rate isn't a film's etch rate.", "cluster_smiles": "O[Si:1](Cl)(Cl)[Cl:2]", "etchant_smiles": "[F-:3]", "numbered_atoms": "1 is the centre, 2 leaves it, and 3 or an atom like it attacks. Protons on N, O, S and halogens are free to move, so the names are of the starting forms.", "total_charge": -1, "method": {"search": "A learned potential (OrbMol-v2), with a correction for the solvent that we fitted to DFT, searched at random for the complexes, intermediates and saddles, with protons passing directly or by way of the other molecules. It kept only paths on which the named etchant breaks the named bond, though a water may bind the centre too, and which leave the cluster's other bonds whole. So an attack by another of the molecules, on another bond or on a capping group may be faster. Most of that search ran on a quicker network that we taught to copy the potential, which then refined the lowest. All structures are closed shells, so no path by way of radicals, or of the solid's own electrons and holes, was searched.", "structures_and_vibrations": "B3LYP-D4 in PySCF, in a C-PCM continuum of water with SMD's radii (but at least 2 Å for metals), then converged the lowest candidates, followed each saddle downhill to both its ends by relaxations in short steps, and gave the vibrations, by differences of its forces. Its basis is def2-SVP on H to F, and def2-TZVP on heavier atoms without the main groups' f functions, with diffuse functions on N, chalcogens and halogens. Every structure, vibration and energy here is from DFT or beyond. ", "energies": "Final energies are single points by PySCF, in the def2-TZVPD basis with density fitting, in SMD's continuum of water at 25 °C, with SMD18's radii for Br and I and at least 2 Å for each metal. Elements past Kr have def2's scalar-relativistic core potentials, and there is no other relativity, no spin–orbit coupling and no counterpoise correction. The second continuum is C-PCM, with 1.2 times the van der Waals radii (1.32 Å for H, and at least 2.4 Å for metals) and no surface tensions. The values in a vacuum are on the same structures. There most ions with two or more negative charges don't bind their last electrons, which only the basis holds in. CCSD(T) is a composite estimate of its basis limit in a vacuum, with ωB97M-V's solvation energy added: Hartree–Fock in quadruple zeta, MP2's correlation extrapolated from triple and quadruple zeta (both by PySCF), and Psi4's DLPNO-CCSD(T) less its local MP2 in triple zeta, with its normal cut-offs, but for a tight one on pairs and looser ones on triples. The bases are jun-cc-pV(n+d)Z for H, B to F and Al to Cl, cc-pwCVnZ for the d block, and aug-cc-pwCVnZ less its highest diffuse shell for the heavier p block, with core potentials from Cu on. The d block's outer cores and the heavier p block's d shells are correlated, and other cores are frozen. On 14 small reactions of ours, the local approximation was 0.014 eV (0.6% of their mean size) from canonical CCSD(T) on average, and at most 0.04 eV (3%), and bound every complex a little too weakly.", "charges_and_bond_orders": "Charges, Wiberg's bond orders (both in intrinsic atomic orbitals) and frontier levels are ωB97M-V's in SMD. Atoms are numbered by their lines in that point's own structure, and angles are in degrees.", "free_energies": "A free energy adds to each method's energy the zero-point and thermal terms of a rigid rotor and harmonic oscillator, with Grimme's free-rotor entropy for soft modes, at 1 mol/L. Each state is the lowest arrangement that was found for it, with no symmetry number or entropy of conformers, so values are for one bond. Changes of conformer and of hydrogen bonds, the moves of protons away from an intermediate's centre or within the reactants' and products' complexes, and a metal's uptake of water are all taken to be fast.", "barriers_and_rates": "The barrier is the largest rise in free energy along the path, from the separate reactants, their complex, or any intermediate that is reached before that rise's top. B3LYP-D4, with estimated thermal terms, judges which minima off the path are so reached. But where such a minimum seemed deep enough to raise the barrier, and its way in lay within about 30 kJ/mol of that top, ωB97M-V at 25 °C settles it for all methods. Every method's barrier is along the path that is lowest by ωB97M-V, which needn't be its own lowest. Rates are Eyring's, with no tunnelling or recrossing. The continuum is that of pure water at 25 °C at every temperature, which is a rough stand-in for a hot or concentrated bath, and its own entropy is counted in the energy. Bringing molecules together costs a gas's entropy here, so a barrier from the separate reactants probably grows too fast with temperature, by roughly 15 kJ/mol in 100 K, and these rates give no reliable activation energy."}, "known_errors": "These calculations missed their check against measurements, in every method. On 31 measured rates of molecules in water, ωB97M-V's barriers are 13 kJ/mol (17%) off on average, which is over a hundredfold in rate. It orders 49 of 53 clearly different pairs of molecules' rates rightly, but its differences are about as far off as the measured ones are large. Against 19 etch rates of Si, Ge and their compounds, each taken as one site's barrier, it's 27 kJ/mol (30%) off, and orders only 16 of 21 clear pairs rightly, so it doesn't predict selectivities. Its 22 activation energies are 30 kJ/mol (51%) too low on average. No molecule tested an oxidation, fluoride's attack on Si, or any bond of Si or Ge but Si–O, and nothing tested HfO₂, ZrO₂, a low-k film or any III–V compound but AlN. In our own tests, three new searches in place of the one, with an earlier and less thorough way of following them up, moved 102 barriers by 4 kJ/mol (6%) on average, 13 of them by over 10, and by at most 26. Converging and vibrating the structures again in a triple-zeta basis on every atom moved 21 smaller cases' barriers by 1.2 kJ/mol (1.4%) on average, and by at most 4. The forces leave out the grid's response. Adding it, on a finer grid, moved 34 structures' free energies by 0.3 kJ/mol on average (0.4% of a typical barrier), and by at most 3.", "separate_reactants": {"about": "The zero of every level is the cluster alone at 1 mol/L, and the etchant together with its waters at 1 mol/L, each in the continuum.", "cluster": {"centre": "Si2", "centre's_charge": 1.42, "centre's_neighbours": [{"atoms": "Si2–Cl5", "group": "Cl, which leaves", "length_ang": 2.039, "bond_order": 0.89, "charge": -0.32, "hydrogen_bonds_accepted": 0}, {"atoms": "Si2–O1", "group": "OH", "length_ang": 1.613, "bond_order": 0.78, "charge": -0.89, "hydrogen_bonds_accepted": 0, "angle_from_the_leaving_atom": 106}, {"atoms": "Si2–Cl3", "group": "Cl", "length_ang": 2.047, "bond_order": 0.88, "charge": -0.33, "hydrogen_bonds_accepted": 0, "angle_from_the_leaving_atom": 109}, {"atoms": "Si2–Cl4", "group": "Cl", "length_ang": 2.047, "bond_order": 0.88, "charge": -0.33, "hydrogen_bonds_accepted": 0, "angle_from_the_leaving_atom": 109}], "highest_filled_eV": -11.583, "lowest_empty_eV": 0.456}, "etchant_with_its_waters": {"molecules": "F⁻ + 3 H₂O", "highest_filled_eV": -11.043, "imaginary_modes_counted_as_real_per_cm": ["44i"]}}, "mechanism": "associative: the centre takes a new group, and the bond breaks afterwards", "lowest_path_found": [{"point": "the reactants' complex", "molecules": "SiOCl₃⁻ + HF + 3 H₂O", "free_energy_at_25_C_kJ_per_mol": {"ωB97M-V": 7.1, "PBE0-D3(BJ)": 1.5, "r²SCAN-D4": -0.8, "LC-ωPBE-D3(BJ)": 10.5, "CCSD(T)": 7.4, "ωB97M-V in C-PCM": -1.1}, "energy_without_thermal_terms_by_ωB97M-V_kJ_per_mol": -53.2, "centre": "Si2", "centre's_charge": 1.39, "centre's_neighbours": [{"atoms": "Si2–Cl5", "group": "Cl, which leaves", "length_ang": 2.072, "bond_order": 0.82, "charge": -0.36, "hydrogen_bonds_accepted": 0}, {"atoms": "Si2–O1", "group": "O", "length_ang": 1.57, "bond_order": 0.95, "charge": -1.0, "hydrogen_bonds_accepted": 2, "angle_from_the_leaving_atom": 113}, {"atoms": "Si2–Cl3", "group": "Cl", "length_ang": 2.072, "bond_order": 0.83, "charge": -0.36, "hydrogen_bonds_accepted": 0, "angle_from_the_leaving_atom": 106}, {"atoms": "Si2–Cl4", "group": "Cl", "length_ang": 2.068, "bond_order": 0.84, "charge": -0.36, "hydrogen_bonds_accepted": 0, "angle_from_the_leaving_atom": 106}]}, {"point": "saddle 1", "what": "Between the two ends of its descents, Si2–F6 forms.", "unstable_mode_per_cm": "190i", "that_mode_mostly_changes": ["Si2–F6"], "free_energy_at_25_C_kJ_per_mol": {"ωB97M-V": 34.2, "PBE0-D3(BJ)": 39.5, "r²SCAN-D4": 32.8, "LC-ωPBE-D3(BJ)": 42.5, "CCSD(T)": 39.8, "ωB97M-V in C-PCM": 29.5}, "energy_without_thermal_terms_by_ωB97M-V_kJ_per_mol": -36.1, "centre": "Si2", "centre's_charge": 1.4, "centre's_neighbours": [{"atoms": "Si2–Cl5", "group": "Cl, which leaves", "length_ang": 2.099, "bond_order": 0.8, "charge": -0.39, "hydrogen_bonds_accepted": 0}, {"atoms": "Si2–O1", "group": "OH", "length_ang": 1.626, "bond_order": 0.78, "charge": -0.89, "hydrogen_bonds_accepted": 0, "angle_from_the_leaving_atom": 99}, {"atoms": "Si2–Cl3", "group": "Cl", "length_ang": 2.062, "bond_order": 0.86, "charge": -0.34, "hydrogen_bonds_accepted": 0, "angle_from_the_leaving_atom": 102}, {"atoms": "Si2–Cl4", "group": "Cl", "length_ang": 2.061, "bond_order": 0.86, "charge": -0.34, "hydrogen_bonds_accepted": 0, "angle_from_the_leaving_atom": 102}, {"atoms": "Si2–F6", "group": "F", "length_ang": 2.415, "bond_order": 0.14, "charge": -0.69, "hydrogen_bonds_accepted": 2, "angle_from_the_leaving_atom": 173}]}, {"point": "intermediate 1", "what": "an adduct", "molecules": "SiHOCl₃F⁻ + 3 H₂O", "free_energy_at_25_C_kJ_per_mol": {"ωB97M-V": -34.6, "PBE0-D3(BJ)": -28.8, "r²SCAN-D4": -35.4, "LC-ωPBE-D3(BJ)": -20.6, "CCSD(T)": -32.1, "ωB97M-V in C-PCM": -53.4}, "energy_without_thermal_terms_by_ωB97M-V_kJ_per_mol": -105.0, "centre": "Si2", "centre's_charge": 1.53, "centre's_neighbours": [{"atoms": "Si2–Cl5", "group": "Cl, which leaves", "length_ang": 2.286, "bond_order": 0.59, "charge": -0.55, "hydrogen_bonds_accepted": 0}, {"atoms": "Si2–O1", "group": "OH", "length_ang": 1.637, "bond_order": 0.75, "charge": -0.89, "hydrogen_bonds_accepted": 1, "angle_from_the_leaving_atom": 92}, {"atoms": "Si2–Cl3", "group": "Cl", "length_ang": 2.252, "bond_order": 0.62, "charge": -0.53, "hydrogen_bonds_accepted": 0, "angle_from_the_leaving_atom": 176}, {"atoms": "Si2–Cl4", "group": "Cl", "length_ang": 2.108, "bond_order": 0.8, "charge": -0.39, "hydrogen_bonds_accepted": 0, "angle_from_the_leaving_atom": 91}, {"atoms": "Si2–F6", "group": "F", "length_ang": 1.627, "bond_order": 0.59, "charge": -0.59, "hydrogen_bonds_accepted": 0, "angle_from_the_leaving_atom": 87}]}, {"point": "saddle 2", "what": "Between the two ends of its descents, Si2–Cl5 breaks.", "unstable_mode_per_cm": "73i", "that_mode_mostly_changes": ["Si2–Cl5"], "free_energy_at_25_C_kJ_per_mol": {"ωB97M-V": -32.1, "PBE0-D3(BJ)": -26.6, "r²SCAN-D4": -33.7, "LC-ωPBE-D3(BJ)": -17.1, "CCSD(T)": -27.7, "ωB97M-V in C-PCM": -47.9}, "energy_without_thermal_terms_by_ωB97M-V_kJ_per_mol": -103.7, "centre": "Si2", "centre's_charge": 1.56, "centre's_neighbours": [{"atoms": "Si2–Cl5", "group": "Cl, which leaves", "length_ang": 2.51, "bond_order": 0.41, "charge": -0.61, "hydrogen_bonds_accepted": 1}, {"atoms": "Si2–O1", "group": "OH", "length_ang": 1.616, "bond_order": 0.81, "charge": -0.92, "hydrogen_bonds_accepted": 0, "angle_from_the_leaving_atom": 89}, {"atoms": "Si2–Cl3", "group": "Cl", "length_ang": 2.18, "bond_order": 0.69, "charge": -0.48, "hydrogen_bonds_accepted": 0, "angle_from_the_leaving_atom": 174}, {"atoms": "Si2–Cl4", "group": "Cl", "length_ang": 2.089, "bond_order": 0.82, "charge": -0.37, "hydrogen_bonds_accepted": 0, "angle_from_the_leaving_atom": 87}, {"atoms": "Si2–F6", "group": "F", "length_ang": 1.618, "bond_order": 0.59, "charge": -0.58, "hydrogen_bonds_accepted": 0, "angle_from_the_leaving_atom": 82}]}, {"point": "the products' complex", "molecules": "SiH₂O₂Cl₂F⁻ + Cl⁻ + H₃O⁺ + H₂O", "free_energy_at_25_C_kJ_per_mol": {"ωB97M-V": -61.6, "PBE0-D3(BJ)": -58.7, "r²SCAN-D4": -69.7, "LC-ωPBE-D3(BJ)": -47.2, "CCSD(T)": -56.4, "ωB97M-V in C-PCM": -82.3}, "energy_without_thermal_terms_by_ωB97M-V_kJ_per_mol": -141.8, "centre": "Si2", "centre's_charge": 1.68, "centre's_neighbours": [{"atoms": "Si2–Cl5", "group": "Cl, which leaves", "length_ang": 5.92, "bond_order": 0, "charge": -0.82, "hydrogen_bonds_accepted": 1}, {"atoms": "Si2–O1", "group": "OH", "length_ang": 1.67, "bond_order": 0.69, "charge": -0.86, "hydrogen_bonds_accepted": 1}, {"atoms": "Si2–Cl3", "group": "Cl", "length_ang": 2.42, "bond_order": 0.47, "charge": -0.62, "hydrogen_bonds_accepted": 0}, {"atoms": "Si2–Cl4", "group": "Cl", "length_ang": 2.098, "bond_order": 0.82, "charge": -0.38, "hydrogen_bonds_accepted": 0}, {"atoms": "Si2–F6", "group": "F", "length_ang": 1.66, "bond_order": 0.53, "charge": -0.63, "hydrogen_bonds_accepted": 0}, {"atoms": "Si2–O9", "group": "OH", "length_ang": 1.661, "bond_order": 0.71, "charge": -0.88, "hydrogen_bonds_accepted": 1}]}], "barrier": {"at_25_C_kJ_per_mol": {"ωB97M-V": 34.2, "PBE0-D3(BJ)": 39.5, "r²SCAN-D4": 33.6, "LC-ωPBE-D3(BJ)": 42.5, "CCSD(T)": 39.8, "ωB97M-V in C-PCM": 30.6}, "range_over_the_methods_kJ_per_mol": 11.9, "that_range_as_percent_of_ωB97M-V's_barrier": 35, "by_ωB97M-V_it_runs": "from the separate reactants to saddle 1", "its_parts_by_ωB97M-V_kJ_per_mol": {"energy_in_a_vacuum": -115.6, "the_continuum": 79.5, "zero_point_energy": 12.3, "thermal_enthalpy": -2.9, "minus_T_times_entropy": 60.9}, "the_same_rise_by_the_structures'_B3LYP-D4_kJ_per_mol": 46.0}, "rates": [{"celsius": 25, "barrier_by_ωB97M-V_kJ_per_mol": 34.2, "log10_of_the_rate_per_second_with_1_mol_per_L_of_etchant": {"ωB97M-V": 6.8, "PBE0-D3(BJ)": 5.9, "r²SCAN-D4": 6.9, "LC-ωPBE-D3(BJ)": 5.4, "CCSD(T)": 5.8, "ωB97M-V in C-PCM": 7.4}, "log10_of_the_dilute_rate_constant_from_the_separate_reactants_by_ωB97M-V_L_per_mol_s": 6.8}, {"celsius": 80, "barrier_by_ωB97M-V_kJ_per_mol": 45.2, "log10_of_the_rate_per_second_with_1_mol_per_L_of_etchant": {"ωB97M-V": 6.2, "PBE0-D3(BJ)": 5.4, "r²SCAN-D4": 6.4, "LC-ωPBE-D3(BJ)": 5.0, "CCSD(T)": 5.4, "ωB97M-V in C-PCM": 6.9}}], "another_path": {"mechanism": "associative: the centre takes a new group, and the bond breaks afterwards", "points": ["the reactants' complex", {"point": "saddle 3", "what": "Between the two ends of its descents, Si2–O7 forms.", "unstable_mode_per_cm": "160i", "that_mode_mostly_changes": ["Si2–O7"], "free_energy_at_25_C_kJ_per_mol": {"ωB97M-V": 38.3, "PBE0-D3(BJ)": 41.8, "r²SCAN-D4": 33.4, "LC-ωPBE-D3(BJ)": 47.7, "CCSD(T)": 45.6, "ωB97M-V in C-PCM": 27.7}, "energy_without_thermal_terms_by_ωB97M-V_kJ_per_mol": -38.7, "centre": "Si2", "centre's_charge": 1.4, "centre's_neighbours": [{"atoms": "Si2–Cl5", "group": "Cl, which leaves", "length_ang": 2.081, "bond_order": 0.83, "charge": -0.36, "hydrogen_bonds_accepted": 0}, {"atoms": "Si2–O1", "group": "OH", "length_ang": 1.599, "bond_order": 0.85, "charge": -0.93, "hydrogen_bonds_accepted": 0, "angle_from_the_leaving_atom": 120}, {"atoms": "Si2–Cl3", "group": "Cl", "length_ang": 2.081, "bond_order": 0.83, "charge": -0.36, "hydrogen_bonds_accepted": 0, "angle_from_the_leaving_atom": 115}, {"atoms": "Si2–Cl4", "group": "Cl", "length_ang": 2.137, "bond_order": 0.75, "charge": -0.43, "hydrogen_bonds_accepted": 0, "angle_from_the_leaving_atom": 98}, {"atoms": "Si2–O7", "group": "OH₂", "length_ang": 2.372, "bond_order": 0.19, "charge": -0.77, "hydrogen_bonds_accepted": 0, "angle_from_the_leaving_atom": 80}]}, {"point": "intermediate 2", "what": "an adduct", "molecules": "SiH₃O₂Cl₃ + F⁻ + 2 H₂O", "free_energy_at_25_C_kJ_per_mol": {"ωB97M-V": 29.3, "PBE0-D3(BJ)": 29.6, "r²SCAN-D4": 21.1, "LC-ωPBE-D3(BJ)": 35.8, "CCSD(T)": 37.0, "ωB97M-V in C-PCM": 18.3}, "energy_without_thermal_terms_by_ωB97M-V_kJ_per_mol": -54.7, "centre": "Si2", "centre's_charge": 1.42, "centre's_neighbours": [{"atoms": "Si2–Cl5", "group": "Cl, which leaves", "length_ang": 2.117, "bond_order": 0.78, "charge": -0.4, "hydrogen_bonds_accepted": 0}, {"atoms": "Si2–O1", "group": "OH", "length_ang": 1.629, "bond_order": 0.79, "charge": -0.93, "hydrogen_bonds_accepted": 0, "angle_from_the_leaving_atom": 121}, {"atoms": "Si2–Cl3", "group": "Cl", "length_ang": 2.117, "bond_order": 0.78, "charge": -0.39, "hydrogen_bonds_accepted": 0, "angle_from_the_leaving_atom": 118}, {"atoms": "Si2–Cl4", "group": "Cl", "length_ang": 2.225, "bond_order": 0.65, "charge": -0.49, "hydrogen_bonds_accepted": 0, "angle_from_the_leaving_atom": 92}, {"atoms": "Si2–O7", "group": "OH₂", "length_ang": 1.894, "bond_order": 0.42, "charge": -0.72, "hydrogen_bonds_accepted": 0, "angle_from_the_leaving_atom": 86}]}, {"point": "saddle 4", "what": "Between the two ends of its descents, H16 moves from O9 to F6.", "unstable_mode_per_cm": "93i", "that_mode_mostly_changes": ["F6–H16", "O9–H16"], "free_energy_at_25_C_kJ_per_mol": {"ωB97M-V": 22.7, "PBE0-D3(BJ)": 22.3, "r²SCAN-D4": 15.3, "LC-ωPBE-D3(BJ)": 28.8, "CCSD(T)": 28.8, "ωB97M-V in C-PCM": 8.3}, "energy_without_thermal_terms_by_ωB97M-V_kJ_per_mol": -50.3, "note": "By ωB97M-V, with the thermal terms, it lies under a neighbouring minimum, and so is no barrier from that side.", "centre": "Si2", "centre's_charge": 1.43, "centre's_neighbours": [{"atoms": "Si2–Cl5", "group": "Cl, which leaves", "length_ang": 2.116, "bond_order": 0.78, "charge": -0.4, "hydrogen_bonds_accepted": 0}, {"atoms": "Si2–O1", "group": "OH", "length_ang": 1.657, "bond_order": 0.74, "charge": -0.9, "hydrogen_bonds_accepted": 0, "angle_from_the_leaving_atom": 119}, {"atoms": "Si2–Cl3", "group": "Cl", "length_ang": 2.123, "bond_order": 0.78, "charge": -0.4, "hydrogen_bonds_accepted": 0, "angle_from_the_leaving_atom": 117}, {"atoms": "Si2–Cl4", "group": "Cl", "length_ang": 2.248, "bond_order": 0.63, "charge": -0.51, "hydrogen_bonds_accepted": 0, "angle_from_the_leaving_atom": 92}, {"atoms": "Si2–O9", "group": "OH₂", "length_ang": 1.814, "bond_order": 0.49, "charge": -0.77, "hydrogen_bonds_accepted": 0, "angle_from_the_leaving_atom": 89}], "other_changing_bonds": [{"atoms": "F6–H16", "length_ang": 1.247, "bond_order": 0.32}, {"atoms": "O9–H16", "length_ang": 1.119, "bond_order": 0.51}]}, {"point": "intermediate 3", "what": "an adduct", "molecules": "SiH₂O₂Cl₃⁻ + HF + 2 H₂O", "free_energy_at_25_C_kJ_per_mol": {"ωB97M-V": -18.4, "PBE0-D3(BJ)": -16.1, "r²SCAN-D4": -21.4, "LC-ωPBE-D3(BJ)": -7.7, "CCSD(T)": -14.1, "ωB97M-V in C-PCM": -37.4}, "energy_without_thermal_terms_by_ωB97M-V_kJ_per_mol": -87.1, "centre": "Si2", "centre's_charge": 1.5, "centre's_neighbours": [{"atoms": "Si2–Cl5", "group": "Cl, which leaves", "length_ang": 2.362, "bond_order": 0.51, "charge": -0.59, "hydrogen_bonds_accepted": 0}, {"atoms": "Si2–O1", "group": "OH", "length_ang": 1.655, "bond_order": 0.74, "charge": -0.9, "hydrogen_bonds_accepted": 0, "angle_from_the_leaving_atom": 88}, {"atoms": "Si2–Cl3", "group": "Cl", "length_ang": 2.247, "bond_order": 0.61, "charge": -0.53, "hydrogen_bonds_accepted": 0, "angle_from_the_leaving_atom": 177}, {"atoms": "Si2–Cl4", "group": "Cl", "length_ang": 2.112, "bond_order": 0.78, "charge": -0.4, "hydrogen_bonds_accepted": 0, "angle_from_the_leaving_atom": 90}, {"atoms": "Si2–O9", "group": "OH", "length_ang": 1.644, "bond_order": 0.73, "charge": -0.88, "hydrogen_bonds_accepted": 1, "angle_from_the_leaving_atom": 87}]}, {"point": "saddle 5", "what": "Between the two ends of its descents, Si2–F6 forms, H13 moves from O8 to O7, H14 moves from F6 to O8 and H15 moves from O7 to O1.", "unstable_mode_per_cm": "277i", "that_mode_mostly_changes": ["O8–H14", "F6–H14", "Si2–F6"], "free_energy_at_25_C_kJ_per_mol": {"ωB97M-V": 26.7, "PBE0-D3(BJ)": 35.1, "r²SCAN-D4": 22.8, "LC-ωPBE-D3(BJ)": 39.6, "CCSD(T)": 42.6, "ωB97M-V in C-PCM": 9.3}, "energy_without_thermal_terms_by_ωB97M-V_kJ_per_mol": -45.0, "centre": "Si2", "centre's_charge": 1.48, "centre's_neighbours": [{"atoms": "Si2–Cl5", "group": "Cl, which leaves", "length_ang": 2.262, "bond_order": 0.6, "charge": -0.53, "hydrogen_bonds_accepted": 0}, {"atoms": "Si2–O1", "group": "OH", "length_ang": 1.702, "bond_order": 0.65, "charge": -0.87, "hydrogen_bonds_accepted": 1, "angle_from_the_leaving_atom": 90}, {"atoms": "Si2–Cl3", "group": "Cl", "length_ang": 2.211, "bond_order": 0.65, "charge": -0.5, "hydrogen_bonds_accepted": 0, "angle_from_the_leaving_atom": 95}, {"atoms": "Si2–Cl4", "group": "Cl", "length_ang": 2.27, "bond_order": 0.59, "charge": -0.53, "hydrogen_bonds_accepted": 0, "angle_from_the_leaving_atom": 171}, {"atoms": "Si2–F6", "group": "F", "length_ang": 2.163, "bond_order": 0.21, "charge": -0.55, "hydrogen_bonds_accepted": 1, "angle_from_the_leaving_atom": 86}, {"atoms": "Si2–O9", "group": "OH", "length_ang": 1.687, "bond_order": 0.68, "charge": -0.91, "hydrogen_bonds_accepted": 0, "angle_from_the_leaving_atom": 89}], "other_changing_bonds": [{"atoms": "F6–H14", "length_ang": 1.132, "bond_order": 0.41}, {"atoms": "O8–H14", "length_ang": 1.22, "bond_order": 0.41}], "other_imaginary_modes_counted_as_real_per_cm": ["20i"]}, {"point": "intermediate 4", "what": "an adduct", "molecules": "SiH₃O₂Cl₃F⁻ + 2 H₂O", "free_energy_at_25_C_kJ_per_mol": {"ωB97M-V": -26.2, "PBE0-D3(BJ)": -14.8, "r²SCAN-D4": -25.4, "LC-ωPBE-D3(BJ)": -12.4, "CCSD(T)": -16.2, "ωB97M-V in C-PCM": -49.6}, "energy_without_thermal_terms_by_ωB97M-V_kJ_per_mol": -106.8, "centre": "Si2", "centre's_charge": 1.53, "centre's_neighbours": [{"atoms": "Si2–Cl5", "group": "Cl, which leaves", "length_ang": 2.246, "bond_order": 0.63, "charge": -0.52, "hydrogen_bonds_accepted": 0}, {"atoms": "Si2–O1", "group": "OH₂", "length_ang": 1.893, "bond_order": 0.4, "charge": -0.69, "hydrogen_bonds_accepted": 0, "angle_from_the_leaving_atom": 176}, {"atoms": "Si2–Cl3", "group": "Cl", "length_ang": 2.247, "bond_order": 0.61, "charge": -0.53, "hydrogen_bonds_accepted": 0, "angle_from_the_leaving_atom": 92}, {"atoms": "Si2–Cl4", "group": "Cl", "length_ang": 2.306, "bond_order": 0.57, "charge": -0.56, "hydrogen_bonds_accepted": 0, "angle_from_the_leaving_atom": 91}, {"atoms": "Si2–F6", "group": "F", "length_ang": 1.67, "bond_order": 0.53, "charge": -0.62, "hydrogen_bonds_accepted": 0, "angle_from_the_leaving_atom": 91}, {"atoms": "Si2–O9", "group": "OH", "length_ang": 1.707, "bond_order": 0.62, "charge": -0.89, "hydrogen_bonds_accepted": 1, "angle_from_the_leaving_atom": 95}]}, {"point": "saddle 6", "what": "Between the two ends of its descents, Si2–Cl5 breaks and H16 moves from O9 to O8.", "unstable_mode_per_cm": "401i", "that_mode_mostly_changes": ["O9–H16", "O8–H16"], "free_energy_at_25_C_kJ_per_mol": {"ωB97M-V": -16.4, "PBE0-D3(BJ)": -9.9, "r²SCAN-D4": -23.6, "LC-ωPBE-D3(BJ)": -2.1, "CCSD(T)": -2.7, "ωB97M-V in C-PCM": -34.4}, "energy_without_thermal_terms_by_ωB97M-V_kJ_per_mol": -89.5, "centre": "Si2", "centre's_charge": 1.59, "centre's_neighbours": [{"atoms": "Si2–Cl5", "group": "Cl, which leaves", "length_ang": 2.553, "bond_order": 0.38, "charge": -0.63, "hydrogen_bonds_accepted": 1}, {"atoms": "Si2–O1", "group": "OH", "length_ang": 1.686, "bond_order": 0.68, "charge": -0.92, "hydrogen_bonds_accepted": 0, "angle_from_the_leaving_atom": 85}, {"atoms": "Si2–Cl3", "group": "Cl", "length_ang": 2.242, "bond_order": 0.62, "charge": -0.53, "hydrogen_bonds_accepted": 0, "angle_from_the_leaving_atom": 89}, {"atoms": "Si2–Cl4", "group": "Cl", "length_ang": 2.317, "bond_order": 0.56, "charge": -0.56, "hydrogen_bonds_accepted": 0, "angle_from_the_leaving_atom": 87}, {"atoms": "Si2–F6", "group": "F", "length_ang": 1.656, "bond_order": 0.53, "charge": -0.63, "hydrogen_bonds_accepted": 0, "angle_from_the_leaving_atom": 178}, {"atoms": "Si2–O9", "group": "OH", "length_ang": 1.767, "bond_order": 0.55, "charge": -0.77, "hydrogen_bonds_accepted": 1, "angle_from_the_leaving_atom": 86}], "other_changing_bonds": [{"atoms": "O8–H16", "length_ang": 1.183, "bond_order": 0.44}, {"atoms": "O9–H16", "length_ang": 1.23, "bond_order": 0.39}]}, "the products' complex"], "barrier_at_25_C_kJ_per_mol": {"ωB97M-V": 45.2, "PBE0-D3(BJ)": 51.2, "r²SCAN-D4": 44.2, "LC-ωPBE-D3(BJ)": 47.7, "CCSD(T)": 56.7, "ωB97M-V in C-PCM": 46.8}}, "net_reaction": {"about": "That bond's reaction with the neutral reagent, between separate molecules in the continuum with no explicit water, each at 1 mol/L but for water, which is pure. Against eight measured equilibria, ωB97M-V's net reactions are 28 kJ/mol (109%) too favourable for the four in which HF replaces a borate's OH, and 6 (47%) off on average for the rest. Against the NBS tables (Wagman et al., J. Phys. Chem. Ref. Data 11, Suppl. 2, 1982), ωB97M-V in SMD hydrates a lone HF 14 kJ/mol (43%) too weakly, and a water 4 kJ/mol (16%) too strongly, which by itself makes the side with HF too high.", "smiles": "F + O[Si](Cl)(Cl)Cl >> Cl + O[Si](F)(Cl)Cl", "free_energy_at_25_C_kJ_per_mol": {"ωB97M-V": -43.6, "PBE0-D3(BJ)": -36.7, "r²SCAN-D4": -46.9, "LC-ωPBE-D3(BJ)": -40.3, "CCSD(T)": -43.5, "ωB97M-V in C-PCM": -47.2}, "energy_without_thermal_terms_by_ωB97M-V_kJ_per_mol": -39.4}, "other_saddles_or_held_points": {"about": "These are the structures' own B3LYP-D4 energies, with no thermal terms, above the reactants' complex. None is on the paths above.", "list": [{"between": ["the reactants' complex", "intermediate 3"], "is_a_saddle": true, "energy_kJ_per_mol": 37.2, "changing_bonds_ang": ["Si–O 2.27"]}, {"between": ["intermediate 4", "a side reaction's product"], "is_a_saddle": true, "energy_kJ_per_mol": 42.2, "changing_bonds_ang": ["Si–Cl 2.27", "Si–F 2.22", "F–H 1.09", "O–H 1.28"]}, {"between": ["the products' complex", "a side reaction's product"], "is_a_saddle": true, "energy_kJ_per_mol": 44.4, "changing_bonds_ang": ["Si–Cl 2.35", "Si–Cl 2.21", "Si–Cl 2.24", "Si–F 2.14", "F–H 1.13", "O–H 1.22"]}, {"between": ["the products' complex", "intermediate 3"], "is_a_saddle": true, "energy_kJ_per_mol": 45.5, "changing_bonds_ang": ["Si–Cl 2.21", "Si–Cl 2.34", "Si–F 2.15", "F–H 1.13", "O–H 1.22"]}]}, "starts_in_the_search": 9337, "series": ["Si–Cl, with OH or Cl on the centre, in which what changes is the number of Cl groups on the centre", "SiCl₂(OH)–Cl with each etchant"], "structures_ang": {"the separate cluster": ["O 0.202 0.997 -0.883", "Si 0.105 -0.206 0.188", "Cl -0.834 -1.850 -0.591", "Cl -0.903 0.353 1.880", "Cl 2.024 -0.693 0.677", "H -0.593 1.399 -1.270"], "the reactants' complex": ["O -1.654 0.487 0.159", "Si -1.190 1.935 0.549", "Cl -2.254 3.425 -0.421", "Cl -1.418 2.283 2.575", "Cl 0.805 2.293 0.115", "F -1.271 -0.617 -1.887", "O 1.985 -1.477 0.737", "O 1.397 -1.059 -1.918", "O -0.634 -1.601 1.750", "H -1.455 -0.101 -0.960", "H 2.396 -0.672 1.084", "H 1.817 -1.285 -0.219", "H 1.812 -0.260 -2.276", "H 0.430 -0.880 -1.955", "H -1.063 -0.886 1.235", "H 0.297 -1.586 1.432"], "saddle 1": ["O 2.077 1.791 0.673", "Si 1.227 1.860 -0.711", "Cl 1.950 0.843 -2.353", "Cl -0.833 1.820 -0.631", "Cl 1.593 3.857 -1.242", "F 0.959 -0.380 0.153", "O -0.661 -0.597 2.202", "O -2.503 -1.911 0.512", "O -0.449 -1.905 -1.423", "H 2.011 0.884 1.036", "H -0.922 0.297 2.466", "H -0.032 -0.470 1.441", "H -1.973 -1.441 1.193", "H 0.118 -1.302 -0.868", "H -1.877 -1.964 -0.245", "H -0.686 -1.381 -2.203"], "intermediate 1": ["O -0.299 0.559 0.711", "Si 0.327 1.129 2.112", "Cl 0.463 3.185 1.203", "Cl 2.407 1.079 2.454", "Cl 0.077 -0.896 3.143", "F -0.590 1.762 3.298", "O -0.950 -1.930 0.044", "O -0.041 -1.561 -2.514", "O 0.539 1.043 -1.870", "H 0.235 1.013 -0.933", "H -0.406 -2.598 0.488", "H -0.630 -1.905 -0.893", "H 0.150 -0.597 -2.393", "H -0.752 -1.599 -3.172", "H -0.527 -0.411 0.612", "H -0.004 1.727 -2.291"], "saddle 2": ["O 0.335 -1.398 -1.347", "Si 1.549 -0.410 -1.749", "Cl 1.400 -0.827 -3.883", "Cl 1.238 1.647 -1.938", "Cl 1.958 0.002 0.693", "F 3.098 -0.872 -1.702", "O -2.476 0.261 1.215", "O -0.375 1.997 1.515", "O -0.705 -1.828 1.061", "H 0.007 -1.515 -0.408", "H -1.781 0.963 1.280", "H -2.898 0.405 0.354", "H -0.359 2.767 0.927", "H 0.381 1.440 1.225", "H 0.024 -1.512 1.620", "H -1.395 -1.120 1.136"], "the products' complex": ["O 0.856 -0.277 -1.320", "Si 1.815 0.125 -0.013", "Cl 2.053 2.306 -1.033", "Cl 3.893 -0.131 -0.151", "Cl -3.693 0.043 -2.180", "F 1.579 -1.368 0.674", "O -1.563 -1.138 -0.603", "O -1.447 -0.059 1.712", "O 1.167 0.898 1.306", "H 0.776 0.426 -1.985", "H -1.596 -0.737 0.350", "H -2.312 -0.699 -1.176", "H -1.476 -0.699 2.441", "H -0.532 0.305 1.718", "H -0.671 -0.862 -0.977", "H 1.152 1.865 1.236"], "saddle 3": ["O 1.098 0.630 1.245", "Si 0.844 -0.847 1.801", "Cl 1.789 -2.470 0.906", "Cl 2.062 -0.731 3.554", "Cl -0.958 -1.305 2.737", "F 0.306 1.888 -0.729", "O -0.545 -1.140 -0.099", "O 0.909 -0.154 -2.241", "O -2.135 1.128 -0.211", "H 0.732 1.094 0.404", "H -0.026 -0.959 -0.919", "H -1.245 -0.444 -0.109", "H 0.703 0.708 -1.787", "H 0.426 -0.127 -3.080", "H -1.266 1.536 -0.471", "H -2.695 1.191 -0.999"], "intermediate 2": ["O 1.011 0.440 1.210", "Si 0.397 -1.058 1.390", "Cl 1.345 -2.732 0.505", "Cl 1.509 -1.354 3.295", "Cl -1.462 -1.358 2.360", "F 0.492 2.011 -0.750", "O -0.609 -0.953 -0.211", "O 0.772 -0.088 -2.241", "O -1.968 1.256 -0.448", "H 0.785 1.032 0.425", "H -0.040 -0.788 -1.036", "H -1.274 -0.185 -0.227", "H 1.701 -0.360 -2.281", "H 0.768 0.802 -1.785", "H -1.085 1.710 -0.571", "H -2.342 1.624 0.366"], "saddle 4": ["O -1.942 -0.178 -0.750", "Si -1.780 1.111 0.279", "Cl -0.836 2.941 -0.240", "Cl -3.739 1.902 -0.489", "Cl -2.551 0.942 2.243", "F -0.125 -1.838 0.880", "O 2.041 -1.967 -0.635", "O 1.993 0.768 -0.568", "O -0.180 0.520 0.896", "H 1.806 -2.334 -1.501", "H 1.212 -2.025 -0.093", "H -1.297 -0.894 -0.605", "H 2.764 1.104 -0.086", "H 2.137 -0.209 -0.653", "H 0.633 0.750 0.343", "H -0.137 -0.595 0.979"], "intermediate 3": ["O -0.912 -0.935 2.873", "Si -0.150 0.239 1.989", "Cl -2.093 1.356 1.831", "Cl 0.779 1.817 3.042", "Cl 1.834 -1.033 2.152", "F 0.333 -0.122 -3.339", "O -1.393 1.243 -1.633", "O 1.719 -0.789 -1.475", "O 0.067 0.206 0.360", "H -0.308 -1.646 3.141", "H -0.912 0.787 -2.354", "H -2.305 0.919 -1.689", "H 1.194 -0.500 -0.678", "H 1.805 -1.753 -1.403", "H 0.934 -0.436 -2.573", "H -0.591 0.648 -0.245"], "saddle 5": ["O 1.329 -0.275 0.026", "Si 0.680 0.685 1.273", "Cl 2.453 1.980 1.530", "Cl -0.252 1.996 -0.329", "Cl 1.350 -0.842 2.801", "F -1.054 -0.583 1.018", "O 0.398 -0.873 -2.416", "O -1.815 -1.246 -1.106", "O -0.284 1.400 2.459", "H 1.766 -1.066 0.377", "H -2.524 -0.651 -1.404", "H 0.396 -0.106 -3.009", "H -1.033 -1.106 -1.737", "H -1.422 -0.884 -0.009", "H 0.818 -0.557 -1.571", "H -0.808 2.129 2.095"], "intermediate 4": ["O 1.240 0.400 0.772", "Si 0.999 -1.270 -0.086", "Cl 0.769 -0.193 -2.044", "Cl 1.255 -2.261 1.980", "Cl 0.871 -3.280 -1.078", "F 2.661 -1.265 -0.252", "O -2.453 0.752 -0.549", "O -0.518 2.276 0.577", "O -0.681 -1.138 0.185", "H 0.540 1.141 0.663", "H -2.507 0.822 -1.514", "H -1.835 -0.004 -0.376", "H 2.119 0.792 0.641", "H -0.209 2.983 -0.011", "H -1.288 1.857 0.109", "H -0.961 -1.611 0.983"], "saddle 6": ["O -1.813 0.266 2.409", "Si -1.309 -0.459 0.973", "Cl -1.381 1.443 -0.212", "Cl -0.969 -2.502 2.013", "Cl 1.040 0.176 1.748", "F -2.837 -0.905 0.516", "O 2.315 1.402 -0.816", "O 0.840 -0.244 -2.168", "O -0.521 -1.203 -0.422", "H 1.935 1.144 0.059", "H 2.065 2.332 -0.935", "H -1.072 0.639 2.907", "H 0.280 0.214 -2.817", "H 1.438 0.459 -1.739", "H -0.164 -2.083 -0.211", "H 0.154 -0.680 -1.307"]}, "run_times": ["search by a learned potential (OrbMol-v2) plus a model of solvation, 2 runs (10 to 16 atoms): 170 to 1,255 s each on 16 vCPUs (AMD EPYC, Intel Xeon).", "convergence of saddles, with the descents to their ends, by B3LYP-D4 in C-PCM water, in PySCF, 8 runs (16 atoms): 298 to 858 s each on 8 vCPUs (AMD EPYC, Intel Xeon).", "relaxation of the lowest candidates by B3LYP-D4 in C-PCM water, in PySCF, 6 runs (16 atoms): 231 to 434 s each on 8 vCPUs (AMD EPYC, Intel Xeon).", "vibrations by B3LYP-D4 in C-PCM water, in PySCF, 12 runs (16 atoms): 200 to 314 s each on 16 vCPUs (AMD EPYC, Intel Xeon).", "def2-TZVPD single points in PySCF, in four functionals in SMD water, and in ωB97M-V also in C-PCM and a vacuum, 19 runs (2 to 16 atoms): 9 to 448 s each on 4 vCPUs (AMD EPYC, Intel Xeon).", "search by a learned potential (OrbMol-v2) plus a model of solvation, 4 runs (2 to 6 atoms): 9 to 148 s each on 4 vCPUs (AMD EPYC, Intel Xeon).", "relaxation of the lowest candidates by B3LYP-D4 in C-PCM water, in PySCF, 5 runs (2 to 10 atoms): 12 to 149 s each on 4 vCPUs (AMD EPYC, Intel Xeon).", "vibrations by B3LYP-D4 in C-PCM water, in PySCF, 5 runs (2 to 10 atoms): 7 to 79 s each on 4 vCPUs (AMD EPYC, Intel Xeon)."]}